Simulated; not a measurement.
{"formula": "Hf2N2S", "space_group": "Immm", "property": "point defect", "of": {"defect": "Hf vacancy"}, "method": {"name": "HSE06 supercell at one k-point, with the atoms held where r²SCAN left them after a search in PBEsol, and corrected for its size", "program": "VASP 6.6.1, with our DFT code for the band gap and the permittivities, and pydefect 0.10.1 for the correction"}, "notes": ["Charges from +2 to −4 were calculated, in a supercell of 60 atoms whose images lie 10.7 Å apart. There, at one mean-value k-point, away from Γ, VASP relaxed 55 defect structures with PBEsol, and then, with r²SCAN, the best at each charge that the defect held. A relaxation stops, often at its first step in the second functional, once it is predicted to gain under 4 meV more in the first or 8 meV in the second, and that gain is counted. One that runs out of steps may have up to 50 meV left. The size correction (after Kumagai and Oba) uses a static permittivity of 11 to 45 by axis.", "At a charge of −2 or above, the vacancy's holes can bond the anions around it in many ways. So further starting structures brought those anions together, or moved one towards the empty site. The most promising new structures, if any, were also relaxed in r²SCAN, and count where it finds them clearly lower. A still lower one isn't ruled out.", "The remaining notes are on the crystal's structure and ground state.", "A real form can lie above another if it is made at high pressure or temperature. DFT can also misrank two forms, as r²SCAN puts rutile above anatase, and hcp Co above bcc.", "The gap in r²SCAN is typically 20 to 30% too narrow, by our tests."], "caution": "Some of these results are doubtful; see the notes after them.", "structure": {"cell": {"a": 3.504, "b": 4.13, "c": 11.454}, "sites": [["Hf", "4i", 0, 0, 0.174], ["N", "4j", 0.5, 0, 0.2786], ["S", "2b", 0, 0.5, 0.5]], "relaxed_in": "r²SCAN", "starting_structure": "a calculated one from the Materials Project"}, "values": {"host_band_gap_eV": 3.2, "stable_charges": [2, -4], "transition_levels": [{"charges": "+2/-4", "above_valence_band_eV": 1.22, "below_conduction_band_eV": 1.98}]}, "ground_state": {"method": "r²SCAN", "program": "our DFT code", "energy_above_hull_meV_per_atom": 44, "magnetic_order": "none"}, "notes_on_the_results": {"notes": ["VASP then ran HSE06 on eight of the defect's structures and on the perfect cell, with the atoms held. Those are the states that were stable in r²SCAN or might become so, and the hybrid hasn't tested any other charge. The valence-band top is the perfect cell's highest level, moved by r²SCAN's step from its k-point to the true top, and the gap of 3.2 eV is HSE06's by our DFT code. These values leave out spin–orbit coupling, which hardly changes the ground state's gap.", "As the Fermi level rises through the gap, the defect's charge goes from +2 to −4. (+2/−4) lies 1.22 eV above the valence-band top and 1.98 eV below the conduction-band bottom. It takes more than one electron at once (negative U), and there the charge +1 lies 0.56 eV higher, 0 lies 0.43 eV higher, −1 lies 1.23 eV higher, −2 lies 1.37 eV higher and −3 lies 0.54 eV higher.", "Counting from the valence-band top, the study from r²SCAN's energies, in the same gap, has (+2/−4) at 1.07 eV.", "At a charge of −4, its 4 nearest N (at first 2.13 Å away) move about 0.2 Å outwards. At a charge of +2, one S atom nearby moves 2.9 Å, into the empty site, and then has 3 N at 1.68 to 1.71 Å.", "At a charge of +2 it has in effect become S on Hf's site beside a vacancy of S. No barrier to that change was calculated, so a plain vacancy may persist, with other levels. Only the nearest neighbours are listed, so longer bonds may be left out.", "HSE06 often makes so wide a gap too narrow, by a few tenths of an eV or, in the widest, by over 2 eV, so levels may lie further from one edge or both than is given, and one just inside the true gap may be missed.", "The remaining notes are on the crystal's structure and ground state.", "The crystal lies 44 meV per atom above another structure of this formula, one built by analogy with a form of Zr₂N₂S, in space group P6_3/mmc."], "on_the_method": {"known_error": "This sort of defect wasn't checked systematically, but donors' levels deeper than 0.1 eV were 0.3 eV from measured ones on average, and anion vacancies' 0.5 eV."}}, "run_times": {"this_property": ["Our DFT code, r²SCAN single point (5 atoms, 144 k-points): 6 s on 4 vCPUs (AMD EPYC).", "Our DFT code, HSE06 single point with band energies (5 atoms, 144 k-points, bands at 3 k-points): 44 s on 16 vCPUs (AMD EPYC).", "Our DFT code, r²SCAN single point with band energies (5 atoms, 243 k-points, bands at 4 k-points): 6 s on 4 vCPUs (AMD EPYC).", "Our DFT code, r²SCAN DFPT Γ-point phonons, permittivity and Born charges with their ground state (5 atoms, 200 k-points, further k-points of its own for the field's response): 25 s on 16 vCPUs (AMD EPYC).", "pydefect, finite-size charge corrections, 67 runs: 2 to 10 s each on 4 vCPUs, summing to 5.7 min.", "Its runs, timed or not, include those on the perfect crystal, and the semilocal search for the defect's structures."]}}